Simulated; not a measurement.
{"formula": "Co2Ni7", "space_group": "P-31m", "property": "relaxed structure and formation energy", "method": {"name": "r²SCAN", "program": "dft", "known_error": "On magnetic metals in our tests, it missed measured formation enthalpies by 0.08 eV per atom and volumes by 2% on average. Its competing phases and elements may have used one too. Put on one zero, their energies agreed within 0.13 meV per atom in nine of ten, but about one magnetic run in fifty ended in another state."}, "notes": ["A learned potential took the relaxation's first steps, and DFT finished it. No distortion of lower symmetry was looked for, except any that an order of spins or orbitals brings, so the crystal may be unstable against one.", "The hull is built from a list of measured and predicted phases of these elements, in the same method. Most of those were relaxed by a learned potential and then loosely by DFT, which in a few left the potential's cell as it was.", "In our tests the cohesive energies of 22 transition metals missed by 0.4 eV per atom on average, and a compound carries its elements' errors in proportion.", "The states at the Fermi level are averaged over about 0.1 eV.", "A label such as Ni1 counts that element's sites, in the structure's order.", "The formation energy is relative to ferromagnetic fcc Co (lower in r²SCAN than its usual form) and ferromagnetic fcc Ni.", "Our list of phases has no other structure of this formula, so none was compared.", "r²SCAN puts the magnetic metals Cr, Fe and Co too low in energy beside many of their compounds, so one that has been made can seem unstable, most of all where that element is among its competing phases. In our tests, the formation energies of CoSb, Co₂P, Zr₂Co, HfCo₂, FeGe, FeSi and Cr₃Si lay about 0.1 to 0.2 eV per atom above measured ones, but those of Pt's alloys with Cr or Fe (CrPt₃, FePt, FePt₃ and Fe₃Pt) lay about as far below.", "r²SCAN can give a metal moments that are too large, or that the real one lacks, and can choose the wrong order."], "structure": {"cell": {"a": 4.256, "c": 6.049}, "sites": [["Co", "2c", "1/3", "2/3", 0], ["Ni", "1a", 0, 0, 0], ["Ni", "6k", 0.3355, 0, 0.3322]], "relaxed_in": "r²SCAN", "before_relaxation": {"source": "a calculated one from the Alexandria database", "space_group": "P-31m", "cell": {"a": 4.304, "c": 6.094}, "sites": [["Co", "2c", "1/3", "2/3", 0], ["Ni", "1a", 0, 0, 0], ["Ni", "6k", 0.335, 0, 0.3317]]}}, "values": {"formation_energy_eV_per_atom": 0.001, "energy_above_hull_meV_per_atom": 13, "cohesive_energy_eV_per_atom": 4.67, "band_gap_eV": 0.0, "states_at_fermi_level_per_eV_per_atom": 0.97, "unenhanced_sommerfeld_coefficient_mJ_per_K2_per_mol_of_atoms": 2.28, "density_g_per_cm3": 9.25, "volume_Å3_per_atom": 10.54, "magnetic_order": "ferromagnetic", "kind_of_order_is_decided_in_this_method": true, "net_moment_μB_per_formula_unit": 8.76, "dimensions_of_bonding": 3, "is_polar": false, "nearest_neighbours_Å": {"Ni–Ni": 2.45, "Co–Co": 2.46, "Co–Ni": 2.46}, "neighbours": {"Co": "3 Co at 2.46 Å and 9 Ni at 2.46 Å [cuboctahedron]", "Ni1": "6 Co at 2.46 Å and 6 Ni at 2.47 Å [cuboctahedron]", "Ni2": "10 Ni (4 at 2.45, 4 at 2.47 and 2 at 2.48 Å) and 2 Co at 2.46 Å [cuboctahedron]"}, "lowest_mixture_of_other_formulas": [{"formula": "CoNi8", "space_group": "I4/mmm", "share_of_atoms": 0.714, "formation_energy_eV_per_atom": -0.007, "structure_is_from": "Alexandria"}, {"formula": "CoNi", "space_group": "Pmma", "share_of_atoms": 0.286, "formation_energy_eV_per_atom": -0.024, "structure_is_from": "our own calculations"}], "energy_above_that_mixture_meV_per_atom": 13}, "notes_on_the_results": {"notes": ["The relaxed crystal is itself among the listed phases, one from Alexandria."]}, "run_times": {"relaxation_and_ground_state": ["The learned potential PET-OMat, first guess at the structure, which DFT may not use (9 atoms): 10 s on 4 vCPUs (AMD EPYC).", "r²SCAN single point, 6 runs (9 atoms): from 10 s (81 k-points, spin-polarised) to 37 s (567 k-points, spin-polarised, light settings) on 4 vCPUs (AMD EPYC), summing to 1.8 min.", "r²SCAN single point, 5 runs (spin-polarised): from 9 s (18 atoms, 324 k-points, light settings) to 35 s (36 atoms, 288 k-points) on 16 vCPUs (AMD EPYC), summing to 93 s.", "r²SCAN relaxation, 5 runs (spin-polarised): from 12 s (9 atoms, 384 k-points, 5 steps) to 51 s (36 atoms, 147 k-points, 6 steps) on 16 vCPUs (AMD EPYC), summing to 1.9 min.", "r²SCAN single point, with its SCF unconverged, 2 runs (9 atoms, 567 k-points, spin-polarised, light settings): 2.3 to 2.5 min each on 4 vCPUs (AMD EPYC).", "r²SCAN single point, with its SCF unconverged (36 atoms, 162 k-points, spin-polarised, light settings): 3.4 min on 16 vCPUs (Intel Xeon).", "r²SCAN single point, 8 runs (spin-polarised, light settings): from 29 s (18 atoms, 324 k-points) to 12 min (36 atoms, 162 k-points) on 16 vCPUs (AMD EPYC), summing to 30 min.", "r²SCAN single point (9 atoms, 567 k-points, spin-polarised, light settings): 46 s on 4 vCPUs (AMD EPYC).", "r²SCAN single point with band energies (9 atoms, 1,152 k-points, bands at 266 k-points, spin-polarised): 27 s on 16 vCPUs (AMD EPYC).", "Together these used 11 vCPU-hours."]}}